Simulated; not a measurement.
{"formula": "Yb2Te5O13", "space_group": "P-1", "property": "altermagnetism and spin splitting", "method": {"name": "r²SCAN+rVV10", "program": "dft", "known_error": "Its classing of a given order agreed with a second analysis for all 137 antiferromagnets in our tests, so it is as sure as the calculated order and structure."}, "notes": ["These values belong to the calculated collinear order, which may well not be the real one, and another order would have others.", "The values leave out spin–orbit coupling.", "The remaining notes are on the crystal's structure and ground state.", "r²SCAN binds trivalent Yb too weakly, by about 0.6 eV for each Yb atom beyond its usual error, and divalent YbCl₂ by 0.4, in our tests against measurement. It also puts Yb's filled 4f levels too high, which narrows the gap of a compound of divalent Yb or closes it.", "Beside the open 4f shell of trivalent Ce, Eu or Yb, the gap in r²SCAN+rVV10 usually opens at the 4f levels, and was 4 to 8 times too narrow in our tests on five oxides.", "r²SCAN+rVV10 can choose the wrong magnetic order, or give one to a crystal that really has none."], "caution": "The crystal's structure or ground state is in some doubt; see the notes after the results.", "structure": {"cell": {"a": 6.854, "b": 8.581, "c": 10.42, "alpha": 88.43, "beta": 86.63, "gamma": 74.73}, "sites": [["Yb", "2i", 0.0005, 0.2603, 0.2614], ["Yb", "2i", 0.4486, 0.4709, 0.3195], ["Te", "2i", 0.1271, 0.3494, 0.6047], ["Te", "2i", 0.1573, 0.804, 0.1348], ["Te", "2i", 0.2728, 0.396, 0.9811], ["Te", "2i", 0.2912, 0.8804, 0.4706], ["Te", "2i", 0.4362, 0.905, 0.8027], ["O", "2i", 0.0426, 0.3515, 0.0648], ["O", "2i", 0.0578, 0.8215, 0.5362], ["O", "2i", 0.0626, 0.2696, 0.7802], ["O", "2i", 0.0624, 0.0162, 0.1915], ["O", "2i", 0.1272, 0.4924, 0.3981], ["O", "2i", 0.2337, 0.4995, 0.6845], ["O", "2i", 0.3137, 0.7351, 0.7905], ["O", "2i", 0.3275, 0.2241, 0.2782], ["O", "2i", 0.3367, 0.7391, 0.2678], ["O", "2i", 0.3369, 0.5132, 0.1154], ["O", "2i", 0.3448, 0.9847, 0.6228], ["O", "2i", 0.4588, 0.1921, 0.0171], ["O", "2i", 0.4676, 0.6724, 0.4981]], "relaxed_in": "r²SCAN+rVV10", "starting_structure": "a measured one from the Crystallography Open Database"}, "values": {"is_altermagnet": false, "largest_spin_moment_within_a_sphere_μB": 0.94}, "ground_state": {"method": "r²SCAN+rVV10", "program": "dft", "energy_above_hull_meV_per_atom": 1, "magnetic_order": "antiferromagnetic", "kind_of_order_is_decided_in_this_method": false}, "notes_on_the_results": {"notes": ["In the calculated order, spins are opposed in all of the Yb1–Yb2 pairs at 3.76 Å and in all of the Yb2–Yb2 pairs at 3.94 Å. An element's sites are numbered as they come in the structure. The real crystal's pattern can be another.", "It isn't an altermagnet, since an inversion takes one spin's atoms to the other's, which makes the two spins' bands the same at every k-point. None of the orders that were searched is one.", "The remaining notes are on the crystal's structure and ground state.", "The magnetic order is undecided, since the lowest states are too close to rank with confidence.", "The ground state's band edges weren't searched for again with spin–orbit coupling, so its gap with that may be too wide."]}}